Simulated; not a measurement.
{"formula": "Sr3AlSbO7", "space_group": "I4mm", "property": "effective masses", "method": {"name": "r²SCAN without spin–orbit coupling or phonons, as the bare bands' conductivity masses, averaged over each edge's carriers at 300 K", "program": "The DFT code and BoltzTraP2 26.3.1", "known_error": "In our tests against HSE06 with spin–orbit coupling, r²SCAN's mean masses were 8% off for the electrons of 12 semiconductors and 13% off for the holes of nine, which were mostly too light."}, "notes": ["A carrier's mass is the harmonic mean over directions.", "The distance to the next band is the least at one k-point, among the states within 0.1 eV of the edge.", "Values are capped at 50 mₑ. A heavier mass is only rough, and the interpolation's noise can make it far too light.", "Coordinates of k are in the reciprocal axes of the conventional cell.", "The remaining notes are on the crystal's structure and ground state.", "The gap in r²SCAN is typically 20 to 30% too narrow, by our tests."], "values": {"electron_mass_mₑ": 0.59, "electron_masses_by_direction_mₑ": {"in the ab plane": 0.47, "along c": 1.2}, "electron_density_of_states_mass_mₑ": 0.6, "effective_density_of_conduction_states_at_300_K_per_cm3": 1.2e+19, "conduction_bottom_at": "Γ", "distance_to_the_next_conduction_band_eV": 2.43, "hole_mass_mₑ": 1.4, "hole_masses_by_direction_mₑ": {"in the ab plane": 0.93, "along c": "over 50"}, "hole_density_of_states_mass_mₑ": 2.4, "effective_density_of_valence_states_at_300_K_per_cm3": 9.3e+19, "valence_top_at": "zone-boundary point k = (0.5, 0.5, 0)", "distance_to_the_next_valence_band_eV": 0.73}, "structure": {"cell": {"a": 3.881, "c": 20.922}, "sites": [["Sr", "2a", 0, 0, 0], ["Sr", "2a", 0, 0, 0.1633], ["Sr", "2a", 0, 0, 0.3734], ["Al", "2a", 0, 0, 0.5749], ["Sb", "2a", 0, 0, 0.7774], ["O", "2a", 0, 0, 0.4859], ["O", "2a", 0, 0, 0.6859], ["O", "2a", 0, 0, 0.8732], ["O", "4b", 0, 0.5, 0.0837], ["O", "4b", 0, 0.5, 0.2829]], "relaxed_in": "r²SCAN", "starting_structure": "a calculated one, made by putting other elements into a structure from the Materials Project or the Crystallography Open Database and relaxing it with the learned potential PET-OMat"}, "ground_state": {"method": "r²SCAN", "program": "dft", "energy_above_hull_meV_per_atom": 50, "magnetic_order": "none"}, "notes_on_the_results": {"notes": ["Holes, whose edge lies at the zone-boundary point k = (0.5, 0.5, 0): 0.93 mₑ in the ab plane and over 100000 along c, with a harmonic mean of 1.40. Their density-of-states mass, with all bands and valleys, is 2.40 mₑ. At the edge's own wavevector, the next band lies 0.83 eV lower. Among the states within 0.1 eV of the edge, that vertical distance falls to about 0.73 eV."]}, "run_times": {"this_property": ["r²SCAN single point with band energies, 3 runs (12 atoms, 72 k-points): from 10 s (bands at 1 k-point) to 15 s (bands at 45 k-points) on 4 vCPUs (AMD EPYC), summing to 36 s.", "r²SCAN single point with band energies, 4 runs (12 atoms, 72 k-points): from 10 s (bands at 169 k-points) to 13 s (bands at 320 k-points) on 16 vCPUs (AMD EPYC), summing to 47 s.", "BoltzTraP2, band interpolation and Boltzmann transport (12 atoms, 2 bands, 302 irreducible k-points): 13 s on 4 vCPUs (AMD EPYC).", "Together these used 16 vCPU-minutes."]}}